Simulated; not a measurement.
{"formula": "ZnSeO4", "space_group": "Pmn2_1", "property": "electric field gradients and quadrupole couplings", "method": {"name": "r²SCAN", "program": "dft", "known_error": "In our tests on 74 crystals, 83 quadrupole couplings of various elements lay typically 10% from the measured ones, and within 25% four times in five, though small ones can be far off."}, "notes": ["The gradients are for atoms at rest. Vzz is the tensor's principal value of largest size. A coupling is the size of eQVzz/h, for the isotope's tabulated quadrupole moment Q (Stone, IAEA, INDC(NDS)-0833, 2021). A site's number counts its element's sites in the structure's order.", "The remaining notes are on the crystal's structure and ground state.", "The gap in r²SCAN is typically 20 to 30% too narrow, by our tests."], "caution": "The crystal's structure or ground state is in some doubt; see the notes after the results.", "values": {"sites": {"Zn": {"Vzz_1e21_V_per_m2": -3.43, "asymmetry": 0.41, "Vzz_axis": "along a", "isotope": "67Zn", "quadrupole_coupling_size_MHz": 10.1, "highest_NQR_line_MHz": 2.94}, "Se": {"Vzz_1e21_V_per_m2": -5.11, "asymmetry": 0.11}, "O1": {"Vzz_1e21_V_per_m2": 19.2, "asymmetry": 0.1, "isotope": "17O", "quadrupole_coupling_size_MHz": 11.9, "highest_NQR_line_MHz": 3.57}, "O2": {"Vzz_1e21_V_per_m2": 18.5, "asymmetry": 0.19, "isotope": "17O", "quadrupole_coupling_size_MHz": 11.4, "highest_NQR_line_MHz": 3.4}, "O3": {"Vzz_1e21_V_per_m2": 16.4, "asymmetry": 0.52, "isotope": "17O", "quadrupole_coupling_size_MHz": 10.2, "highest_NQR_line_MHz": 2.9}}}, "structure": {"cell": {"a": 5.964, "b": 4.912, "c": 4.795}, "sites": [["Zn", "2a", 0, 0.0685, 0], ["Se", "2a", 0, 0.6556, 0.4393], ["O", "2a", 0, 0.3417, 0.3346], ["O", "2a", 0, 0.6885, 0.7775], ["O", "4b", 0.2145, 0.8268, 0.2977]], "relaxed_in": "r²SCAN", "starting_structure": "a calculated one from the Open Quantum Materials Database"}, "ground_state": {"method": "r²SCAN", "program": "dft", "energy_above_hull_meV_per_atom": 39, "magnetic_order": "none"}, "notes_on_the_results": {"notes": ["The remaining notes are on the crystal's structure and ground state.", "The crystal lies 39 meV per atom above another structure of this formula, one from the Materials Project in space group Pnma."]}, "run_times": {"this_property": ["r²SCAN single point with electric field gradients (12 atoms, 256 k-points): 37 s on 4 vCPUs (Intel Xeon)."]}}